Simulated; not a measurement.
{"material": "amorphous Ta₀.₆Ge₀.₄O₂.₃ on GaN", "family": "amorphous insulators on GaN and silicon carbide", "design": {"channel": "GaN", "host": "Ta", "guest": "Ge", "share": 0.4, "nitrogen": 0}, "what": "one cell of amorphous Ta₀.₆Ge₀.₄O₂.₃", "formula": "Ta18Ge12O69", "method": "Quenched from the melt with the learned potential PET-MAD, which also gave the vibrations, and relaxed with its cell in r²SCAN (our DFT code). The gap with vibrations is from one snapshot, so its difference from the gap at rest is noisy. A gap is at Γ. It passes over one filled level for every 20 anions, and up to as many empty ones that are spread over fewer than ten atoms. The optical permittivity is from r²SCAN in VASP.", "check_against_measurements": {"summary": "Barriers for holes were compared with 18 photoemission values from three groups, mostly of simple oxides on GaN. A change of insulator within one group's values was 0.63 eV off, against 1.03 eV for predicting no change, but among the metal oxides alone it was hardly better than predicting no change. Barriers for electrons failed the same check (1.6 eV off, no better than no change), and oxynitrides, the interface's own dipole and the other properties are unchecked.", "properties": {"barrier for holes": {"bar": "missed, with an error in a change of 0.63 eV, where 0.5 was allowed and predicting no change gives 1.03", "least_change_taken_as_resolved": "0.65 eV"}}, "failed": {"barrier for electrons": "an error in a change of 1.63 eV, against a bar of 0.50 and 1.60 for predicting no change"}}, "known_limit": "Against 12 measured cases on GaN and SiC, ten of this method's conduction edges were within about 0.8 eV, as often high as low. MgO's was about 3 eV too low, and that of an oxide of Al and Ti 1.5 eV too high. So a change in the barrier for electrons between insulators was no better than predicting none.", "caveats": ["By our own rule, a cell is partly crystallised if its cations' strongest Bragg peak is over half a perfect crystal's. Glassy ones have 0.15 to 0.4 of it, and some lie between.", "The hybrid's gaps of these glasses can miss those of real films by about 2 eV either way. Silica's is 9.9 eV against a measured 8.9 (Afanas'ev and Stesmans, 2000), and MgO's barriers on GaN are 2.3 eV for holes and 0.1 for electrons, against a measured 1.2 and 2.8 (Supardan and colleagues, 2019)."], "quench_ps": 14.4, "partly_crystallised": false, "density_g_cm3": 5.65, "optical_permittivity_zz": 3.394, "gap_ev": {"r2scan": 4.08, "hse06": 5.2, "dielectric_dependent_pbe0": 6.403, "dielectric_dependent_pbe0_with_vibrations": 6.181}, "cations": {"Ge": {"anions_around": 4.083, "median_bond_angstrom": 1.745}, "Ta": {"anions_around": 5.556, "median_bond_angstrom": 1.941}}, "largest_force_left_ev_angstrom": 0.049, "structure_from_learned_potential": {"lattice_angstrom": [[11.529, 0.0, 0.0], [0.0, 11.529, 0.0], [0.0, 0.0, 11.529]], "sites_fractional": [["O", 0.5502, 0.6125, 0.644], ["Ge", 0.6766, 0.1857, 0.0553], ["Ta", 0.3319, 0.7727, 0.6858], ["O", 0.9337, 0.6374, 0.5512], ["O", 0.8654, 0.0785, 0.5712], ["O", 0.016, 0.9436, 0.2003], ["O", 0.1227, 0.4639, 0.2578], ["Ge", 0.5637, 0.6118, 0.4935], ["O", 0.0315, 0.2586, 0.8263], ["O", 0.2336, 0.7599, 0.8234], ["Ta", 0.3418, 0.0213, 0.0319], ["O", 0.4315, 0.4718, 0.114], ["O", 0.065, 0.1512, 0.0103], ["O", 0.3751, 0.0009, 0.8712], ["O", 0.6947, 0.4704, 0.0538], ["Ta", 0.274, 0.4459, 0.1855], ["O", 0.2747, 0.3598, 0.4885], ["O", 0.2769, 0.5918, 0.9751], ["Ta", 0.7661, 0.4067, 0.7388], ["O", 0.6981, 0.561, 0.4502], ["O", 0.949, 0.3047, 0.3222], ["Ta", 0.5642, 0.9077, 0.4931], ["O", 0.4683, 0.0373, 0.1279], ["O", 0.6853, 0.1129, 0.1885], ["Ta", 0.0397, 0.995, 0.0488], ["O", 0.6034, 0.0677, 0.5435], ["O", 0.4379, 0.8956, 0.5917], ["O", 0.4013, 0.391, 0.6605], ["Ta", 0.1713, 0.2631, 0.9305], ["O", 0.8405, 0.4256, 0.59], ["Ge", 0.19, 0.7106, 0.2655], ["O", 0.5687, 0.9532, 0.331], ["O", 0.3183, 0.5827, 0.729], ["O", 0.9925, 0.0822, 0.3565], ["O", 0.5586, 0.2772, 0.0437], ["O", 0.0848, 0.6932, 0.3732], ["O", 0.5009, 0.2423, 0.4196], ["Ta", 0.6045, 0.6697, 0.7936], ["O", 0.8845, 0.9593, 0.9945], ["O", 0.8948, 0.5292, 0.3426], ["O", 0.118, 0.9586, 0.4754], ["Ta", 0.9628, 0.1841, 0.7055], ["Ge", 0.081, 0.6501, 0.5183], ["O", 0.6235, 0.317, 0.6235], ["O", 0.1629, 0.5285, 0.5451], ["Ta", 0.1408, 0.9939, 0.3068], ["Ge", 0.2996, 0.4995, 0.8557], ["O", 0.2356, 0.1784, 0.7857], ["Ta", 0.9136, 0.1935, 0.4348], ["O", 0.2959, 0.6036, 0.2529], ["O", 0.6588, 0.0808, 0.946], ["Ta", 0.3286, 0.5079, 0.5666], ["O", 0.7335, 0.5704, 0.7516], ["O", 0.7034, 0.8644, 0.5734], ["Ta", 0.5388, 0.4366, 0.0028], ["O", 0.4532, 0.5147, 0.4547], ["O", 0.7835, 0.9836, 0.7787], ["O", 0.7503, 0.2257, 0.4281], ["O", 0.2303, 0.8559, 0.3004], ["O", 0.8584, 0.4256, 0.874], ["Ta", 0.0891, 0.9164, 0.6238], ["Ge", 0.6222, 0.2125, 0.5073], ["O", 0.0391, 0.0385, 0.7267], ["Ta", 0.3374, 0.2315, 0.4232], ["O", 0.1164, 0.8889, 0.9576], ["Ge", 0.8126, 0.9487, 0.6356], ["O", 0.9388, 0.4501, 0.109], ["Ta", 0.3428, 0.0843, 0.7233], ["Ge", 0.5076, 0.3222, 0.7389], ["O", 0.478, 0.1757, 0.7552], ["Ge", 0.8268, 0.4035, 0.0208], ["Ge", 0.6002, 0.9863, 0.1886], ["Ta", 0.2252, 0.7532, 0.9855], ["O", 0.342, 0.844, 0.0413], ["O", 0.204, 0.0163, 0.1323], ["O", 0.6896, 0.7926, 0.8654], ["O", 0.009, 0.2476, 0.5609], ["Ge", 0.8418, 0.5371, 0.4845], ["O", 0.1335, 0.7185, 0.1231], ["O", 0.1376, 0.7552, 0.6171], ["Ta", 0.736, 0.9369, 0.9343], ["O", 0.8159, 0.2418, 0.7385], ["O", 0.6219, 0.3747, 0.8299], ["O", 0.6629, 0.8941, 0.0853], ["O", 0.9344, 0.8591, 0.6274], ["Ge", 0.9762, 0.4378, 0.2557], ["O", 0.5531, 0.7511, 0.4387], ["O", 0.2, 0.3683, 0.059], ["O", 0.2984, 0.1753, 0.9958], ["O", 0.1865, 0.4043, 0.8373], ["O", 0.5454, 0.5863, 0.9145], ["O", 0.3394, 0.6823, 0.5494], ["O", 0.2394, 0.1192, 0.3417], ["O", 0.4662, 0.7681, 0.776], ["O", 0.2496, 0.9347, 0.6861], ["O", 0.3343, 0.1348, 0.5617], ["O", 0.4162, 0.3989, 0.8833], ["O", 0.8105, 0.2535, 0.041], ["O", 0.3276, 0.3259, 0.2725]]}, "structure_after_r2scan": {"lattice_angstrom": [[11.8, -0.072, 0.22], [-0.072, 11.711, -0.333], [0.22, -0.333, 11.144]], "sites_fractional": [["O", 0.5447, 0.5997, 0.6539], ["Ge", 0.6682, 0.189, 0.0539], ["Ta", 0.354, 0.8056, 0.7051], ["O", 0.9338, 0.6161, 0.5659], ["O", 0.8679, 0.0872, 0.5637], ["O", 0.0173, 0.9415, 0.2082], ["O", 0.1189, 0.4768, 0.2518], ["Ge", 0.5595, 0.6184, 0.5003], ["O", 0.0247, 0.2502, 0.8455], ["O", 0.2554, 0.7491, 0.8233], ["Ta", 0.3415, 0.0099, 0.0238], ["O", 0.4297, 0.4772, 0.115], ["O", 0.0687, 0.1305, 0.0135], ["O", 0.373, 0.9808, 0.8564], ["O", 0.6939, 0.4704, 0.0627], ["Ta", 0.2732, 0.4532, 0.1866], ["O", 0.2669, 0.3563, 0.5013], ["O", 0.2634, 0.577, 0.9866], ["Ta", 0.7606, 0.403, 0.7299], ["O", 0.6984, 0.5827, 0.4566], ["O", 0.9591, 0.3198, 0.3313], ["Ta", 0.5664, 0.9205, 0.4921], ["O", 0.4639, 0.0283, 0.1216], ["O", 0.6654, 0.1217, 0.1911], ["Ta", 0.0391, 0.9783, 0.0496], ["O", 0.6039, 0.0794, 0.5301], ["O", 0.4471, 0.9356, 0.6153], ["O", 0.4194, 0.3849, 0.6372], ["Ta", 0.172, 0.2416, 0.9339], ["O", 0.83, 0.4124, 0.5677], ["Ge", 0.1849, 0.7148, 0.2754], ["O", 0.562, 0.9445, 0.3243], ["O", 0.306, 0.5508, 0.7388], ["O", 0.0115, 0.1059, 0.3551], ["O", 0.5564, 0.2814, 0.042], ["O", 0.0767, 0.7019, 0.3847], ["O", 0.5054, 0.2478, 0.4086], ["Ta", 0.6102, 0.6673, 0.7983], ["O", 0.8867, 0.9548, 0.9932], ["O", 0.8846, 0.5342, 0.3331], ["O", 0.1206, 0.9712, 0.477], ["Ta", 0.9574, 0.18, 0.7166], ["Ge", 0.0749, 0.6481, 0.5276], ["O", 0.629, 0.3135, 0.622], ["O", 0.1746, 0.542, 0.531], ["Ta", 0.1463, 0.0006, 0.3071], ["Ge", 0.2927, 0.4764, 0.8665], ["O", 0.2318, 0.1559, 0.7851], ["Ta", 0.9202, 0.2085, 0.4398], ["O", 0.2906, 0.6118, 0.2598], ["O", 0.662, 0.0763, 0.9434], ["Ta", 0.3276, 0.507, 0.5732], ["O", 0.7322, 0.5644, 0.7403], ["O", 0.7065, 0.8824, 0.5537], ["Ta", 0.5446, 0.4394, 0.0052], ["O", 0.4472, 0.5304, 0.4517], ["O", 0.7921, 0.9867, 0.7693], ["O", 0.7584, 0.2225, 0.414], ["O", 0.2273, 0.8598, 0.3022], ["O", 0.8493, 0.4327, 0.8696], ["Ta", 0.0861, 0.9141, 0.623], ["Ge", 0.6268, 0.2188, 0.4897], ["O", 0.0254, 0.0313, 0.7325], ["Ta", 0.3426, 0.2408, 0.4174], ["O", 0.1078, 0.8603, 0.9555], ["Ge", 0.8203, 0.9557, 0.6168], ["O", 0.9405, 0.4406, 0.1009], ["Ta", 0.3521, 0.0809, 0.7063], ["Ge", 0.5038, 0.3263, 0.7384], ["O", 0.4707, 0.1819, 0.7571], ["Ge", 0.8227, 0.4024, 0.019], ["Ge", 0.5933, 0.9895, 0.1817], ["Ta", 0.22, 0.7416, 0.9908], ["O", 0.3338, 0.834, 0.0429], ["O", 0.2022, 0.004, 0.1257], ["O", 0.7092, 0.789, 0.8563], ["O", 0.0101, 0.2519, 0.5776], ["Ge", 0.8344, 0.5365, 0.4828], ["O", 0.127, 0.7145, 0.1325], ["O", 0.114, 0.7559, 0.6337], ["Ta", 0.7441, 0.9364, 0.9273], ["O", 0.815, 0.2451, 0.7409], ["O", 0.6199, 0.3777, 0.8309], ["O", 0.6644, 0.8961, 0.0795], ["O", 0.9326, 0.8641, 0.59], ["Ge", 0.977, 0.4428, 0.2514], ["O", 0.5426, 0.7595, 0.4633], ["O", 0.209, 0.3549, 0.0626], ["O", 0.2992, 0.1594, 0.9974], ["O", 0.191, 0.3742, 0.8375], ["O", 0.5525, 0.59, 0.9252], ["O", 0.3453, 0.6944, 0.5866], ["O", 0.2532, 0.1228, 0.3345], ["O", 0.4914, 0.7787, 0.7809], ["O", 0.2443, 0.9363, 0.6784], ["O", 0.3404, 0.1401, 0.5535], ["O", 0.4204, 0.3971, 0.8814], ["O", 0.8002, 0.2562, 0.0395], ["O", 0.3262, 0.3423, 0.2782]]}, "run_times": ["r²SCAN and HSE06 on the channel's crystal in our DFT code (4 atoms): 11 s on 16 vCPUs (Intel Xeon).", "melt, quench and vibrations of the glass with PET-MAD, 6 runs (99 atoms): 1,919 to 2,270 s each on 4 vCPUs (AMD EPYC).", "r²SCAN relaxation of the glass in our DFT code, 6 runs (99 atoms): 188 to 647 s each on 16 vCPUs (AMD EPYC, Intel Xeon).", "levels of the glass in our DFT code, once with HSE06 and twice with dielectric-dependent PBE0, 6 runs (99 atoms): 262 to 554 s each on 16 vCPUs (AMD EPYC, Intel Xeon).", "melt and quench of the insulator on the channel with PET-MAD, 10 runs (286 atoms): 728 to 1,750 s each on 16 vCPUs (AMD EPYC, Intel Xeon).", "r²SCAN relaxation of the stack in our DFT code, 10 runs (376 atoms): 427 to 840 s each on 16 vCPUs (AMD EPYC, Intel Xeon)."]}